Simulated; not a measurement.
{"formula": "C32H22As2N4O2", "space_group": "P-1", "property": "refractive index and optical absorption", "method": {"name": "r²SCAN+rVV10 by independent particles, moved to HSE06's gap, without excitons, local fields, phonons or spin–orbit coupling", "program": "dft", "known_error": "In our tests on three crystals of molecules or rare-gas atoms the refractive index was 6 to 9% too high, partly because their relaxed cells are denser than the measured ones."}, "notes": ["The onsets rest on HSE06's gap, which is too narrow in such crystals, and leave out excitons, which lower a real edge and so take back much of that error, or reverse it. In our two tests, that gap lay 0.3 and 0.4 eV above the measured edge of absorption.", "Coordinates of k are in the reciprocal axes of the conventional cell.", "The remaining notes are on the crystal's structure and ground state.", "In a crystal of molecules, the gap in r²SCAN+rVV10 was typically 35 to 45% narrower than by G₀W₀ in our tests."], "structure": {"cell": {"a": 8.23, "b": 8.873, "c": 9.774, "alpha": 70.56, "beta": 72.34, "gamma": 73.68}, "sites": [["C", "2i", 0.0295, 0.3292, 0.1511], ["C", "2i", 0.0988, 0.2741, 0.2756], ["C", "2i", 0.1072, 0.0743, 0.1144], ["C", "2i", 0.1693, 0.1083, 0.3238], ["C", "2i", 0.1749, 0.0056, 0.2409], ["C", "2i", 0.1977, 0.1841, 0.5317], ["C", "2i", 0.2232, 0.0589, 0.4656], ["C", "2i", 0.2345, 0.1475, 0.6698], ["C", "2i", 0.2745, 0.6162, 0.1438], ["C", "2i", 0.2902, 0.5132, 0.284], ["C", "2i", 0.2884, 0.9007, 0.5414], ["C", "2i", 0.3229, 0.8768, 0.6787], ["C", "2i", 0.4038, 0.7051, 0.0593], ["C", "2i", 0.4335, 0.4964, 0.3391], ["C", "2i", 0.4348, 0.4194, 0.7481], ["C", "2i", 0.4512, 0.3136, 0.8873], ["H", "2i", 0.0336, 0.5438, 0.8847], ["H", "2i", 0.113, -0.0016, 0.0451], ["H", "2i", 0.1618, 0.6324, 0.1006], ["H", "2i", 0.2098, 0.2421, 0.7248], ["H", "2i", 0.229, 0.8759, 0.272], ["H", "2i", 0.3088, 0.7976, 0.4976], ["H", "2i", 0.3207, 0.4375, 0.7064], ["H", "2i", 0.3718, 0.7544, 0.7416], ["H", "2i", 0.3515, 0.2439, 0.9536], ["H", "2i", 0.3891, 0.7922, 0.9532], ["H", "2i", 0.442, 0.4176, 0.4496], ["As", "2i", 0.1105, 0.3947, 0.4072], ["O", "2i", 0.1005, 0.4983, 0.5714], ["N", "2i", 0.0335, 0.232, 0.0701], ["N", "2i", 0.2969, -0.0046, 0.7431]], "relaxed_in": "r²SCAN+rVV10", "starting_structure": "a measured one from the Crystallography Open Database"}, "values": {"refractive_index_at_long_wavelengths": 1.85, "electronic_permittivity": 3.43, "refractive_index_at_589_nm": 1.91, "refractive_index_at_589_nm_by_polarisation": {"at 36° from a": 1.71, "at 4° from b": 1.92, "at 31° from c": 2.08}, "birefringence_at_long_wavelengths": 0.334, "birefringence_at_589_nm": 0.378, "abbe_number": 21, "onset_of_direct_absorption_at_1_per_μm_eV": 4.19, "onset_above_band_gap_eV": 0.27, "onset_of_direct_absorption_at_10_per_μm_eV": 4.56, "direct_absorption_at_589_nm_per_μm": 0, "efficiency_of_an_ideal_solar_cell_0.5_μm_thick_by_direct_absorption_percent": 0.0}, "ground_state": {"method": "r²SCAN+rVV10", "program": "dft", "energy_above_hull_meV_per_atom": 271, "magnetic_order": "none"}, "notes_on_the_results": {"notes": ["Every transition is moved up by 0.99 eV, which makes the least direct gap 3.93 eV, as in HSE06. That is also its band gap, to within 0.02 eV.", "The transition across r²SCAN+rVV10's least direct gap, at a point near k = (0, 0.07, −0.25), is forbidden or nearly so: its Kane energy 2|p|²/m is under 0.01 eV. The first transition at that point whose mean Kane energy is 1 eV or more lies 1.08 eV higher.", "Some polarisation reaches 1 per μm at 3.97 eV, and at 4.44 eV all of them do, a spread of 0.47 eV. The first polarisation lies at 49° from b and the last at 35° from a, 68° apart. In between, the strongest absorption falls back to 0.33 per μm, at 4.14 eV.", "Up to 11 eV, the mean ε₂, smoothed by 0.1 eV, has peaks of 4.7 at 5.1 eV, 5.1 at 6.2 eV and 1.8 at 9.5 eV.", "The remaining notes are on the crystal's structure and ground state.", "Its volume ends 5% smaller than in the measured structure from which it began. The calculation leaves out thermal and zero-point expansion."]}, "run_times": {"this_property": ["HSE06 single point with band energies (62 atoms, 18 k-points, bands at 8 k-points): 50 s on 32 vCPUs (Intel Xeon).", "r²SCAN+rVV10 single point with independent-particle optics (62 atoms, 36 k-points, 257 bands, k·p interpolation between the k-points): 38 s on 16 vCPUs (AMD EPYC).", "r²SCAN+rVV10 single point with independent-particle optics (62 atoms, 36 k-points, 1 k-point for the optics, 87 empty bands): 63 s on 16 vCPUs (Intel Xeon).", "Together these used 54 vCPU-minutes."]}}